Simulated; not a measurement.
{"formula": "BaMnAlF7", "space_group": "C2/c", "property": "electronic permittivity and Born charges", "method": {"name": "HSE06 perturbation theory, with the ions held, on the structure from r²SCAN+U (U = 1.7 eV on Mn), in its magnetic order", "program": "dft", "known_error": "In our tests of HSE06 on 15 magnetic insulators, beside four in which it gave no value or didn't finish, the electronic permittivity was typically 6% from the measured one, and no crystal's mean error was much over 10%, except in two compounds of Eu, whose values were 20 and 51% too high."}, "notes": ["The indices and the reflectance, at normal incidence, hold well below the gap and above the vibrations, and the polarisability is by Clausius and Mossotti's relation. A single permittivity is a mean over directions, and the single index and the reflectance follow from the mean electronic permittivity. The principal indices are listed lowest first, and the birefringence is their spread.", "Tensors have x along a and y in the plane of a and b, and a Born tensor is that of the atom at its site's listed position, with a row for each direction of the field. An element's sites are numbered in the structure's order.", "The structure's stability wasn't tested in HSE06.", "The remaining notes are on the crystal's structure and ground state.", "In our tests on five chlorides and bromides, the gap in r²SCAN with a U was up to 1.5 eV too narrow. We have tested no fluoride, whose gap may be several eV too narrow.", "r²SCAN+U can choose the wrong magnetic order, or give one to a crystal that really has none."], "structure": {"cell": {"a": 13.701, "b": 5.21, "c": 14.49, "beta": 91.62}, "sites": [["Ba", "8f", 0.19, 0.462, 0.1211], ["Mn", "4a", 0, 0, 0], ["Mn", "4e", 0, 0.9524, 0.25], ["Al", "8f", 0.1193, 0.4926, 0.8751], ["F", "8f", 0.0023, 0.3987, 0.6571], ["F", "8f", 0.063, 0.0724, 0.1293], ["F", "8f", 0.0814, 0.3333, 0.4756], ["F", "8f", 0.1187, 0.2302, 0.302], ["F", "8f", 0.1274, 0.2058, 0.9507], ["F", "8f", 0.1619, 0.2906, 0.7814], ["F", "8f", 0.2435, 0.4475, 0.4116]], "relaxed_in": "r²SCAN+U (U = 1.7 eV on Mn)", "starting_structure": "a calculated one from the Materials Project"}, "values": {"electronic_permittivity": 2.23, "refractive_index": 1.49, "principal_refractive_indices": [1.491, 1.493, 1.496], "birefringence": 0.005, "reflectance_below_the_gap": 0.039, "electronic_polarisability_Å3_per_formula_unit": 8.97, "electronic_permittivity_tensor": [[2.22, 0, 0], [0, 2.23, 0], [0, 0, 2.24]], "born_charges_e": [{"site": "Ba", "mean": 2.66, "tensor": [[2.75, 0, 0], [-0.03, 2.68, 0.01], [0, 0.04, 2.56]]}, {"site": "Mn1", "mean": 2.36, "tensor": [[2.31, -0.02, -0.01], [0.04, 2.36, 0.11], [0.03, 0.11, 2.42]]}, {"site": "Mn2", "mean": 2.41, "tensor": [[2.22, 0, -0.08], [0, 2.44, 0], [-0.11, 0, 2.57]]}, {"site": "Al", "mean": 2.88, "tensor": [[2.81, 0.01, 0.02], [0.06, 2.89, 0.03], [0.02, -0.01, 2.94]]}, {"site": "F1", "mean": -1.1, "tensor": [[-1.33, 0.04, -0.05], [0.04, -1.05, 0.18], [-0.05, 0.18, -0.94]]}, {"site": "F2", "mean": -1.18, "tensor": [[-1.03, -0.25, 0.02], [-0.25, -1.04, 0.06], [0.02, 0.05, -1.46]]}, {"site": "F3", "mean": -1.11, "tensor": [[-0.97, -0.32, 0.05], [-0.33, -1.19, 0.18], [0.04, 0.15, -1.19]]}, {"site": "F4", "mean": -1.1, "tensor": [[-1.0, -0.14, -0.08], [-0.13, -1.22, -0.21], [-0.07, -0.21, -1.07]]}, {"site": "F5", "mean": -1.16, "tensor": [[-1.18, -0.11, 0.11], [-0.15, -1.16, 0.17], [0.12, 0.16, -1.12]]}, {"site": "F6", "mean": -1.15, "tensor": [[-1.11, 0.07, 0.03], [0.04, -1.05, 0.02], [0.01, 0.01, -1.3]]}, {"site": "F7", "mean": -1.12, "tensor": [[-1.2, 0.12, -0.06], [0.1, -1.26, -0.02], [-0.05, -0.02, -0.91]]}]}, "ground_state": {"method": "r²SCAN+U", "program": "dft", "energy_above_hull_meV_per_atom": 0, "magnetic_order": "ferrimagnetic"}, "notes_on_the_results": {"notes": ["The remaining notes are on the crystal's structure and ground state.", "Its opposed Mn moments are equal, as in an antiferromagnet, and it counts as ferrimagnetic only because no symmetry relates their sites."]}, "run_times": {"this_property": ["HSE06 single point (40 atoms, 9 k-points, spin-polarised): 45 s on 16 vCPUs (AMD EPYC).", "HSE06 DFPT permittivity and Born charges with their ground state (40 atoms, 9 k-points, spin-polarised): 16 min on 32 vCPUs (AMD EPYC).", "Together these used 8.9 vCPU-hours."]}}